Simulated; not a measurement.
{"formula": "Ba2Mg(BO3)2", "space_group": "R-3m", "property": "lattice thermal conductivity", "of": {"temperature_K": 600}, "method": {"name": "the phonons' Boltzmann equation with three-phonon, four-phonon and isotope scattering, and wave-like tunnelling between branches, on forces from r²SCAN", "program": "The DFT code, phono3py 4.13 and FourPhonon 1.3, with our own scripts for the force constants", "known_error": "In our test of r²SCAN near 300 K on 7 crystals with such strongly damped phonons, it was typically a factor of 1.4 from the measured value, and mostly too low."}, "notes": ["The conductivity is a mean over directions, for the perfect lattice as it is at 0 K, whether or not that survives to this temperature.", "The force constants were fitted to the forces in 92 randomly displaced supercells, with Born charges found by perturbation theory with r²SCAN.", "The strongest bonds set the cubic forces' share, which says little of a loosely held atom.", "The carriers' medians are weighted by the heat that each mode carries, and that of the free path needn't be the product of the other two. These medians follow whichever modes still carry the heat, so more scattering can raise them.", "Branches are counted from the lowest at each wavevector.", "The phonons' mesh has 729 wavevectors, and a listed mode's share of the heat is that of all its equivalent wavevectors together. The modes nearest Γ also stand for the longer waves that the mesh misses, so their shares, and those of the lowest frequencies, depend on the mesh. The four-phonon rates are sampled at random, so the lifetime and share of a mode that is scattered mostly that way can be far off.", "Tunnelling between branches is in the conductivity, and is left out of the shares of the heat and of the medians.", "Wavevectors q are in the reciprocal axes of the conventional cell.", "The remaining notes are on the crystal's structure and ground state.", "The gap in r²SCAN is typically 20 to 30% too narrow, by our tests."], "caution": "Some of these results are doubtful; see the notes after them.", "structure": {"cell": {"a": 5.352, "c": 16.565}, "sites": [["Ba", "6c", 0, 0, 0.2238], ["Mg", "3a", 0, 0, 0], ["B", "6c", 0, 0, 0.4101], ["O", "18h", 0.1495, 0.8505, 0.5908]], "relaxed_in": "r²SCAN", "starting_structure": "a calculated one from the Open Quantum Materials Database"}, "values": {"conductivity_W_per_m_K": 1.7, "conductivity_by_axis_W_per_m_K": {"a": 2.0, "b": 2.0, "c": 1.1}, "isotopically_pure_conductivity_W_per_m_K": 1.7, "conductivity_in_100_nm_grains_W_per_m_K": 1.6, "conductivity_by_axis_within_one_100_nm_grain_W_per_m_K": {"a": 1.9, "b": 1.9, "c": 1.0}, "frequency_below_which_heat_is_carried_in_100_nm_grains_cm-1": {"50%": 92, "90%": 305}, "percent_of_heat_by_the_lowest_three_branches_in_100_nm_grains": 48, "lattice_thermal_diffusivity_mm2_per_s": 0.58, "isochoric_heat_capacity_MJ_per_m3_K": 2.9, "heat_carriers": {"median_free_path_nm": 3.1, "median_speed_km_per_s": 2.4, "median_lifetime_ps": 1.3, "percent_of_heat_capacity_that_carries_half_the_heat": 3.2}, "frequency_below_which_heat_is_carried_cm-1": {"50%": 84, "90%": 297}, "percent_of_heat_by_frequency_cm-1": {"0 to 50": 23, "50 to 100": 34, "100 to 150": 18, "150 to 200": 4, "200 to 250": 6, "250 to 300": 6, "300 to 350": 2, "350 to 400": 3, "over 400": 5}, "percent_of_heat_by_branch": {"1": 20, "2": 14, "3": 17, "4": 5, "5": 9, "6": 9, "7 to 33": 26}, "modes_that_carry_the_most_heat": [{"branch": 3, "at": "q = (1/9, 0, 1/3)", "equivalent_wavevectors": 6, "frequency_cm-1": 59, "speed_km_per_s": 5.8, "lifetime_ps": 3.5, "percent_of_heat": 3.9}, {"branch": 3, "at": "q = (1/9, 0, 0)", "equivalent_wavevectors": 6, "frequency_cm-1": 51, "speed_km_per_s": 5.8, "lifetime_ps": 2.5, "percent_of_heat": 3.3}, {"branch": 3, "at": "q = (0, 0, 1/3)", "equivalent_wavevectors": 2, "frequency_cm-1": 31, "speed_km_per_s": 4.5, "lifetime_ps": 11, "percent_of_heat": 2.5}, {"branch": 1, "at": "q = (0, 1/9, 1/3)", "equivalent_wavevectors": 6, "frequency_cm-1": 32, "speed_km_per_s": 3.1, "lifetime_ps": 7.7, "percent_of_heat": 2.4}, {"branch": 1, "at": "q = (1/9, 0, 0)", "equivalent_wavevectors": 6, "frequency_cm-1": 15, "speed_km_per_s": 2.2, "lifetime_ps": 10, "percent_of_heat": 1.9}, {"branch": 3, "at": "q = (0, 1/9, 1/3)", "equivalent_wavevectors": 6, "frequency_cm-1": 49, "speed_km_per_s": 5.1, "lifetime_ps": 1.6, "percent_of_heat": 1.4}, {"branch": 1, "at": "q = (1/9, 1/9, 1/3)", "equivalent_wavevectors": 12, "frequency_cm-1": 36, "speed_km_per_s": 2.6, "lifetime_ps": 3.4, "percent_of_heat": 1.3}, {"branch": 1, "at": "q = (0, 1/9, 2/3)", "equivalent_wavevectors": 6, "frequency_cm-1": 44, "speed_km_per_s": 3.1, "lifetime_ps": 5.1, "percent_of_heat": 1.3}], "heat_capacity_weighted_anharmonic_linewidth_percent_of_frequency": 6.1, "cubic_forces_at_classical_thermal_displacements_percent_of_harmonic": 20, "four_phonon_percent_of_heat_carrying_phonons_scattering": 32, "tunnelling_percent_of_conductivity": 30}, "ground_state": {"method": "r²SCAN", "program": "dft", "energy_above_hull_meV_per_atom": 0, "magnetic_order": "none"}, "notes_on_the_results": {"notes": ["The conductivity would be 39% higher without four-phonon scattering, and 1% lower in the relaxation-time approximation.", "Our own correction for the longest sound waves, which phono3py's mesh samples poorly, gives 6% of the conductivity.", "The grains' walls are taken to scatter every phonon. The conductivity in grains includes 0.49 W/(m K) of tunnelling, which was calculated again with the walls' scattering added to the modes' widths. The values by axis within one grain include tunnelling.", "Tunnelling isn't calculated again for the mean values without four-phonon scattering and with one isotope of each element, but is held at 0.50 W/(m K).", "By the fitted force constants, the lowest optical mode at Γ is 62 cm⁻¹, with 49% of its kinetic energy on O and 46% on Ba; and the lowest mode of the waves that double the cell, at q = (0, 0, 3/2), is 48 cm⁻¹, moving the atoms mostly perpendicular to c, with 70% of its kinetic energy on Ba and 26% on O. A mode can be low because its atoms are heavy, so these shares needn't show which atom is held most loosely.", "At 600 K its phonons are strongly damped. Heat then also shifts their frequencies, which is left out, and can change the value by a third or more.", "A separate calculation of its harmonic spectrum, by frozen waves, found no imaginary mode at its own wavevectors.", "The remaining notes are on the crystal's structure and ground state.", "The crystal's relaxation began in space group C2/m with 11 atoms in the primitive cell, and ended within 0.03 Å of the higher symmetry of space group R-3m."]}, "run_times": {"this_property": ["Drawing of randomly displaced supercells: 2 s on 4 vCPUs (Intel Xeon).", "r²SCAN single point, 78 runs: from 8 s (33 atoms, 2×2×2 k-mesh) to 25 s (55 atoms, 6 k-points) on 4 vCPUs (AMD EPYC), summing to 20 min.", "r²SCAN single point, 18 runs: from 6 s (55 atoms, 2×2×2 k-mesh) to 10 s (55 atoms, 12 k-points) on 16 vCPUs (AMD EPYC), summing to 2.4 min.", "r²SCAN DFPT permittivity and Born charges with their ground state (11 atoms, 72 k-points, further k-points of its own for the field's response): 11 s on 16 vCPUs (AMD EPYC).", "phono3py and FourPhonon, phonon Boltzmann transport with three-phonon scattering and randomly sampled four-phonon processes, after a fit of force constants to given forces (11 atoms, 729 three-phonon q-points): 3.0 min on 16 vCPUs (AMD EPYC).", "Together these used 2.8 vCPU-hours."]}}